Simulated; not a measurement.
{"formula": "Cs2AgFeCl6", "space_group": "Fm-3m", "property": "orbital make-up of the electronic states", "method": {"name": "r²SCAN+U+rVV10 (U = 2.5 eV on Fe), with Löwdin's projections of the states", "program": "our DFT code", "known_error": "In our tests on eleven compounds of Cr to Ni, VASP's U, which acts on other orbitals than our DFT code's, gave the d states 1 to 9 points more of the valence edge, in one made the lowest empty state another band's, and moved the d states' centre up by up to 0.4 eV and the anion's p down by up to 0.6 in the five where those were compared, while another choice of orbitals often changes a share by 10 to 60% of itself."}, "notes": ["Our DFT code projects the states on free atoms' orbitals, made orthogonal by Löwdin's method, and our own script averages over energy, so counts and shares are approximate.", "A shell's centre is the mean energy of the middle 80% of its filled states, over all its element's atoms, and its marks are the means around their 10% and 90% points. Its count includes its share of the bonds, so a formally empty shell has one too.", "Energies are from the valence-band top, and states are counted down to −12 eV, or −17 for Cs 5p and Cl 3p. A shell may have gaps between its marks, so its centre is a mean and needn't be a level. Weight in a distant band can pull a mark far out, and the centre too.", "The U lowers the filled states of the shell that it acts on and raises the empty ones, so these figures depend on its size.", "The shares of the highest filled and the lowest empty state are means over any states that are degenerate with them. Those within 0.3 eV can differ, since a flatter band nearby can outweigh that state.", "The rest of the states lies in shells that aren't named, such as most elements' outer s, or in no orbital, as between the atoms. Most metals' empty p shells aren't projected on, so their neighbours' counts and shares take in part of that weight.", "The empty d shell of Cs isn't projected on, so the other atoms' shares take in part of that weight.", "These states are calculated without spin–orbit coupling, which would split Cs 5p.", "The remaining notes are on the crystal's structure and ground state.", "In our tests on five chlorides and bromides, the gap in r²SCAN with a U was up to 1.5 eV too narrow.", "r²SCAN+U+rVV10 can choose the wrong magnetic order, or give one to a crystal that really has none."], "caution": "The crystal's structure or ground state is in some doubt; see the notes after the results.", "values": {"filled_shells": {"Cs 5p": {"electrons_per_atom": 6.0, "centre_eV": -6.84, "lower_mark_eV": -7.0, "upper_mark_eV": -6.3}, "Ag 4d": {"electrons_per_atom": 9.8, "centre_eV": -2.3, "lower_mark_eV": -3.8, "upper_mark_eV": -0.9}, "Fe 3d": {"electrons_per_atom": 5.8, "centre_eV": -6.54, "lower_mark_eV": -7.2, "upper_mark_eV": -2.6}, "Cl 3p": {"electrons_per_atom": 5.6, "centre_eV": -2.49, "lower_mark_eV": -4.6, "upper_mark_eV": -1.3}}, "shares_within_0.3_eV_of_the_valence_band_top_percent": {"Cl 3p": 59, "Ag 4d": 35, "Fe 3d": 5, "the rest": 1}, "shares_within_0.3_eV_of_the_conduction_band_bottom_percent": {"Fe 3d": 64, "Cl 3p": 26, "Ag 4d": 3, "the rest": 7}, "shares_of_the_highest_filled_state_percent": {"Cl 3p": 61, "Ag 4d": 33, "Fe 3d": 5, "the rest": 1}, "shares_of_the_lowest_empty_state_percent": {"Fe 3d": 60, "Cl 3p": 21, "Ag 4d": 5, "the rest": 14}}, "structure": {"cell": {"a": 10.191}, "sites": [["Cs", "8c", 0.25, 0.25, 0.25], ["Ag", "4a", 0, 0, 0], ["Fe", "4b", 0.5, 0.5, 0.5], ["Cl", "24e", 0.2636, 0, 0]], "relaxed_in": "r²SCAN+U+rVV10 (U = 2.5 eV on Fe)", "starting_structure": "a calculated one from the Alexandria database"}, "ground_state": {"method": "r²SCAN+U+rVV10", "program": "our DFT code", "energy_above_hull_meV_per_atom": 0, "magnetic_order": "antiferromagnetic"}, "notes_on_the_results": {"notes": ["The highest energy at which Cs 5p holds most of the states is −6.68 eV, and the next band begins 0.85 eV above that.", "The remaining notes are on the crystal's structure and ground state.", "In its magnetic order, a distortion strains the crystal by up to 0.5% and shifts atoms by up to 0.02 Å, which is averaged out in the structure that is given."]}, "run_times": {"this_property": ["Our DFT code, r²SCAN+U+rVV10 single point with density of states (20 atoms, 48 k-points, 384-point k-mesh for the density of states, spin-polarised): 48 s on 16 vCPUs (Intel Xeon)."]}}